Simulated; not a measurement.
{"formula": "RbCeSn2Br8", "space_group": "P-1", "property": "orbital make-up of the electronic states", "method": {"name": "r²SCAN+U (U = 1 eV on Ce), with Löwdin's projections of the states", "program": "dft", "known_error": "We haven't tested it with a U on an f shell, and without a U another choice of orbitals often changes a share by 10 to 60% of itself, and typically moves a centre by 0.1 eV, or by 0.3 for an early metal's d and 0.7 for a metal's p."}, "notes": ["The DFT code projects the states on free atoms' orbitals, made orthogonal by Löwdin's method, and our own script averages over energy, so counts and shares are approximate.", "A shell's centre is the mean energy of the middle 80% of its filled states, over all its element's atoms, and its marks are the means around their 10% and 90% points. Its count includes its share of the bonds, so a formally empty shell has one too.", "Energies are from the valence-band top, and states are counted down to −12 eV, or −17 for Rb 4p, Ce 5d, Sn 5s, Sn 5p and Br 4p. A shell may have gaps between its marks, so its centre is a mean and needn't be a level. Weight in a distant band can pull a mark far out, and the centre too.", "The U lowers the filled states of the shell that it acts on and raises the empty ones, so these figures depend on its size.", "The shares of the highest filled and the lowest empty state are means over any states that are degenerate with them. Those within 0.3 eV can differ, since a flatter band nearby can outweigh that state.", "The rest of the states lies in shells that aren't named, such as most elements' outer s, or in no orbital, as between the atoms. Most metals' empty p shells aren't projected on, so their neighbours' counts and shares take in part of that weight.", "The d shell of Ce is wide enough to take in part of the neighbours' states, so its weight in the filled states can be too high.", "These states are calculated without spin–orbit coupling, which would split Br 4p, Ce 4f, Rb 4p and Sn 5p.", "The remaining notes are on the crystal's structure and ground state.", "In our tests on UO₂, CeO₂ and CeF₃, the gap in r²SCAN+U was about 1 to 3 eV too narrow (against the measured gaps in Chen and Kaltsoyannis, J. Phys. Chem. C 126, 11426, 2022; Lukens et al., Chemical Science, 2023; and Itoh et al., Journal of Luminescence, 2009).", "r²SCAN+U can choose the wrong magnetic order, or give one to a crystal that really has none."], "caution": "The crystal's structure or ground state is in some doubt; see the notes after the results.", "structure": {"cell": {"a": 6.696, "b": 7.282, "c": 9.646, "alpha": 85.1, "beta": 87.58, "gamma": 88.65}, "sites": [["Rb", "1a", 0, 0, 0], ["Ce", "1b", 0, 0, 0.5], ["Sn", "2i", 0.4995, 0.4883, 0.2479], ["Br", "2i", 0.2381, 0.8319, 0.2854], ["Br", "2i", 0.2471, 0.3359, 0.4672], ["Br", "2i", 0.2685, 0.8616, 0.7199], ["Br", "2i", 0.2588, 0.3836, 0.0566]], "relaxed_in": "r²SCAN+U (U = 1 eV on Ce)", "starting_structure": "a calculated one from the Alexandria database"}, "values": {"filled_shells": {"Rb 4p": {"electrons_per_atom": 6.0, "centre_eV": -10.04, "lower_mark_eV": -10.1, "upper_mark_eV": -10.0}, "Ce 5d": {"electrons_per_atom": 1.6, "centre_eV": null, "lower_mark_eV": null, "upper_mark_eV": -1.5}, "Ce 4f": {"electrons_per_atom": 1.2, "centre_eV": -0.11, "lower_mark_eV": -1.5, "upper_mark_eV": 0.0}, "Sn 5s": {"electrons_per_atom": 1.9, "centre_eV": -5.07, "lower_mark_eV": -7.4, "upper_mark_eV": -0.6}, "Sn 5p": {"electrons_per_atom": 1.4, "centre_eV": null, "lower_mark_eV": null, "upper_mark_eV": -1.4}, "Br 4p": {"electrons_per_atom": 5.4, "centre_eV": -2.12, "lower_mark_eV": -3.5, "upper_mark_eV": -1.2}}, "shares_within_0.3_eV_of_the_valence_band_top_percent": {"Ce 4f": 100}, "shares_within_0.3_eV_of_the_conduction_band_bottom_percent": {"Ce 4f": 95, "Br 4p": 3, "Sn 5p": 1, "the rest": 1}, "shares_of_the_highest_filled_state_percent": {"Ce 4f": 100}, "shares_of_the_lowest_empty_state_percent": {"Ce 4f": 94, "Sn 5p": 4, "Br 4p": 1, "the rest": 1}, "other_spins_edge_below_the_valence_band_top_eV": 0.41, "other_spins_edge_above_the_conduction_band_bottom_eV": 0.78, "top_and_bottom_have_opposite_spins": false}, "ground_state": {"method": "r²SCAN+U", "program": "dft", "energy_above_hull_meV_per_atom": 54, "magnetic_order": "ferromagnetic", "kind_of_order_is_decided_in_this_method": false}, "notes_on_the_results": {"notes": ["Part of Ce 5d lies far down, among the s bands, which pull its lower mark down to −13.8 eV, and can pull its centre too, which comes out at −3.70 eV, so neither is given as a value.", "Part of Sn 5p lies far down, among the s bands, which pull its lower mark down to −13.5 eV, and can pull its centre too, which comes out at −3.92 eV, so neither is given as a value.", "The highest energy at which Rb 4p holds most of the states is −9.98 eV, and the next band begins 3.35 eV above that.", "The remaining notes are on the crystal's structure and ground state.", "The magnetic order is undecided, since the lowest states are too close to rank with confidence.", "The electrons with a U may settle in several states, and this is the lowest that a search found in this cell."]}, "run_times": {"this_property": ["r²SCAN+U single point with density of states (12 atoms, 48 k-points, 432-point k-mesh for the density of states, spin-polarised): 2.7 min on 16 vCPUs (Intel Xeon)."]}}